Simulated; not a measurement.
{"formula": "Rb2K2V2O7", "space_group": "C2/m", "property": "spin–orbit splittings at the band edges", "method": {"name": "r²SCAN with spin–orbit coupling", "program": "dft", "known_error": "In our tests on 11 semiconductors with no atom heavier than tellurium, r²SCAN's split-off energies were typically 5% under the measured ones (in Carrier and Wei, arXiv:cond-mat/0403409), while its gaps are usually too narrow, and its spin splittings have had only one test against measurement (Sakano et al., arXiv:1205.3005)."}, "notes": ["The bands, and so the gap, were made self-consistent with spin–orbit coupling, with no atom moved.", "The crystal has an inversion, which with time reversal keeps every level twofold, so no band's spins are split.", "Coordinates of k are in the reciprocal axes of the conventional cell.", "The remaining notes are on the crystal's structure and ground state.", "In a chromate or an alkali metal's vanadate, the gap in r²SCAN can be too wide, as four were by 15 to 23% in our tests."], "structure": {"cell": {"a": 10.415, "b": 6.255, "c": 7.39, "beta": 102.14}, "sites": [["Rb", "4i", 0.3271, 0, 0.2976], ["K", "2a", 0, 0, 0], ["K", "2c", 0, 0, 0.5], ["V", "4i", 0.3656, 0, 0.7991], ["O", "2b", 0, 0.5, 0], ["O", "4i", 0.2164, 0, 0.8531], ["O", "8j", 0.1139, 0.2799, 0.3227]], "relaxed_in": "r²SCAN", "starting_structure": "a calculated one, made by putting other elements into a structure from the Materials Project or the Crystallography Open Database and relaxing it with the learned potential PET-OMat"}, "values": {"r²SCAN_gap_without_the_coupling_eV": 3.89, "r²SCAN_gap_with_the_coupling_eV": 3.88, "valence_top_at": "Γ", "conduction_bottom_at": "zone-boundary point k = (1, 0, 0)", "valence_spin_splitting_meV": 0, "valence_spin_splitting_coefficient_α_eV_Å": 0, "conduction_spin_splitting_meV": 0, "conduction_spin_splitting_coefficient_α_eV_Å": 0}, "ground_state": {"method": "r²SCAN", "program": "dft", "energy_above_hull_meV_per_atom": 0, "magnetic_order": "none"}, "notes_on_the_results": {"notes": ["Without the coupling, neither edge is a threefold level that lies clear of the other bands, so no split-off energy is given."]}, "run_times": {"this_property": ["r²SCAN+SOC single point with band energies (13 atoms, 45 k-points, with a search for the band edges over many further k-points): 10 s on 16 vCPUs (AMD EPYC)."]}}